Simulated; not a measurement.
{"formula": "CoMnCrO4", "space_group": "Imma", "property": "electric field gradients and quadrupole couplings", "method": {"name": "r²SCAN+U (U = 2.3 eV on Co, 1.7 eV on Mn and 1 eV on Cr)", "program": "dft", "known_error": "In our tests on 74 crystals, none a known magnet or with a U, 83 quadrupole couplings lay typically 10% from the measured ones, but small ones can be far off, and in four salts with nearly degenerate d orbitals Fe's Mössbauer splittings were mostly 1.6 to 3 times too large."}, "notes": ["The gradients are for atoms at rest. Vzz is the tensor's principal value of largest size. A coupling is the size of eQVzz/h, for the isotope's tabulated quadrupole moment Q (Stone, IAEA, INDC(NDS)-0833, 2021). A site's number counts its element's sites in the structure's order.", "The remaining notes are on the crystal's structure and ground state.", "In our tests on oxides, the gap in r²SCAN with a U missed measured ones by 0.5 eV on average, and was about as often too wide as too narrow.", "r²SCAN+U can choose the wrong magnetic order, or give one to a crystal that really has none."], "caution": "The crystal's structure or ground state is in some doubt; see the notes after the results.", "structure": {"cell": {"a": 5.86, "b": 5.899, "c": 8.348}, "sites": [["Co", "4c", 0.25, 0.25, 0.25], ["Mn", "4e", 0, 0.25, 0.6244], ["Cr", "4a", 0, 0, 0], ["O", "8h", 0, 0.0333, 0.2379], ["O", "8i", 0.2253, 0.25, 0.0182]], "relaxed_in": "r²SCAN+U (U = 2.3 eV on Co, 1.7 eV on Mn and 1 eV on Cr)", "starting_structure": "a calculated one from the Materials Project"}, "values": {"sites": {"Co": {"Vzz_1e21_V_per_m2": -0.84, "asymmetry": 0.11, "Vzz_axis": "along b", "isotope": "59Co", "quadrupole_coupling_size_MHz": 8.56, "highest_NQR_line_MHz": 1.83}, "Mn": {"Vzz_1e21_V_per_m2": 0.33, "asymmetry": 0.41, "isotope": "55Mn", "quadrupole_coupling_size_MHz": 2.66, "highest_NQR_line_MHz": 0.773}, "Cr": {"Vzz_1e21_V_per_m2": -2.07, "asymmetry": 0.75, "isotope": "53Cr", "quadrupole_coupling_size_MHz": 7.49, "highest_NQR_line_MHz": 4.08}, "O1": {"Vzz_1e21_V_per_m2": -3.38, "asymmetry": 0.49, "isotope": "17O", "quadrupole_coupling_size_MHz": 2.09, "highest_NQR_line_MHz": 0.602}, "O2": {"Vzz_1e21_V_per_m2": 3.14, "asymmetry": 0.16, "isotope": "17O", "quadrupole_coupling_size_MHz": 1.95, "highest_NQR_line_MHz": 0.581}}}, "ground_state": {"method": "r²SCAN+U", "program": "dft", "energy_above_hull_meV_per_atom": 75, "magnetic_order": "antiferromagnetic"}, "notes_on_the_results": {"notes": ["By Löwdin's projections, Co's d orbitals hold 7.25 electrons, and dxy + dx²−y² − (dxz + dyz)/2 − dz² is −0.10, with z along the axis of Vzz. These counts move charge from anions to cations, so they compare only between sites with like neighbours, and to about 0.03 electron. A positive imbalance makes Vzz more positive, but uneven p orbitals, which aren't counted, often outweigh it.", "The gradients are those of the magnetic state, whose order, uneven filling of the orbitals or slight distortion can give a site a gradient or an asymmetry that the structure's symmetry forbids. Where it makes a site's atoms differ, the largest is given. Vzz runs from −3.38 to −3.19 at O1. An NQR line leaves out the hyperfine field of that order, which would split it.", "The remaining notes are on the crystal's structure and ground state.", "In its magnetic order, a distortion shifts atoms by up to 0.01 Å, which is averaged out in the structure that is given."]}, "run_times": {"this_property": ["r²SCAN+U single point with electric field gradients (28 atoms, 150 k-points, spin-polarised): 3.1 min on 16 vCPUs (Intel Xeon).", "r²SCAN+U single point (28 atoms, 150 k-points, spin-polarised): 2.7 min on 16 vCPUs (AMD EPYC).", "Together these used 93 vCPU-minutes."]}}